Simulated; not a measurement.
{"formula": "EuCuTeF", "space_group": "P4/nmm", "property": "magnetocrystalline anisotropy and orbital moments", "method": {"name": "r²SCAN with spin–orbit coupling, in the projected form, by second variation, and then self-consistently", "program": "dft", "known_error": "On insulators of Gd and Eu in our tests, the results that passed our checks missed the measured anisotropy by up to 0.4 meV for each such atom. r²SCAN has no unique form for spins that can tilt. On 60 random magnets with small cells, in the DFT code but with older PAW data and coarser k-meshes, the spin–orbit part in its multicollinear form, which we trust less, differed from the projected form's by a median of 21%, and had the other sign for 6."}, "notes": ["These values belong to the calculated collinear order, which may well not be the real one, and another order would have others.", "A half-filled f shell has next to no orbital moment, so its own anisotropy is small. In our tests on gadolinium and on compounds of it and of europium, the results that passed our checks missed the measured anisotropy by up to 0.4 meV for each such atom in insulators, in r²SCAN, and by up to 1.8 in metals, in PBEsol. Semilocal functionals put europium's filled f levels too high, so where they come near the Fermi level the miss can be larger. In our tests on its compounds they mostly came so near that no result passed them.", "The anisotropy is for 0 K, and includes the dipolar energy. We haven't tested the orbital moments against measurements.", "The remaining notes are on the crystal's structure and ground state.", "r²SCAN can make the volume of a compound of divalent Eu 5% too small.", "r²SCAN puts europium's filled 4f states too high, so the real gap may be much wider than r²SCAN's.", "With spin–orbit coupling a gap in r²SCAN is usually too narrow, so it needn't be nearer the real one than the gap without.", "r²SCAN can choose the wrong magnetic order, or give one to a crystal that really has none."], "caution": "Some of these results are doubtful; see the notes after them.", "values": {"anisotropy_constant_MJ_per_m3": -0.44, "anisotropy_energy_meV_per_magnetic_atom": -0.22, "easy_plane_at_right_angles_to": "c", "direction_is_clear_of_the_known_error": false, "spin_magnetisation_T": 1.01, "orbital_moments_μB": {"spins along c": {"Eu": -0.017}, "spins along a": {"Eu": -0.016}}}, "structure": {"origin_choice": 2, "cell": {"a": 4.205, "c": 9.148}, "sites": [["Eu", "2c", 0.25, 0.25, 0.3493], ["Cu", "2a", 0.75, 0.25, 0], ["Te", "2c", 0.25, 0.25, 0.8232], ["F", "2b", 0.75, 0.25, 0.5]], "relaxed_in": "r²SCAN", "starting_structure": "a calculated one from the Materials Project"}, "ground_state": {"method": "r²SCAN", "program": "dft", "energy_above_hull_meV_per_atom": 37, "magnetic_order": "ferromagnetic", "kind_of_order_is_decided_in_this_method": false}, "notes_on_the_results": {"notes": ["Spin–orbit coupling is added to the collinear state by second variation, and then self-consistently. In r²SCAN the spin moments within atomic spheres are Eu 6.76 μB. Without spin–orbit coupling, and on a rough k-mesh, the gap is about 0.9 eV. With the coupling, the narrowest in the self-consistent runs is 0.62 eV.", "The spins come out lying in the plane at right angles to c. Along c they cost 0.224 meV per magnetic atom more, so K = −0.44 MJ/m³, to within about 0.01 from the k-points and their smearing. K is less than semilocal functionals can miss by for half-filled f shells, so which direction is easier isn't settled.", "In meV per magnetic atom, the energy along a less that along c is made of −0.131 from spin–orbit coupling in second variation, −0.006 from making it self-consistent and −0.087 from the dipolar fields between the atoms (without a sample's shape). Half the change in each element's spin–orbit energy is Eu −0.111, Cu −0.009, Te −0.030, F +0.003. That splits what two elements cause together equally between them, and would add up to the first part if second order were exact.", "Orbital moments are means over a site's atoms, projected on orthogonalised (Löwdin) atomic orbitals, in second variation, and positive where parallel to the atom's spin.", "The anisotropy field 2|K|/M would be 1.11 T, but no field, magnetic hardness or energy product is given as a value, since K's sign isn't settled.", "The dipolar part is summed over the spin density of the run without spin–orbit coupling. It leaves out each atom's field on itself, taking an atom to be all the points that lie nearest to it.", "In its projected form, r²SCAN sees the spin density only along the direction that is being tested, so a tilt of the spins away from that direction has no exchange field.", "The finest k-mesh has 1,176 points, with a smearing of 0.05 eV. The directions are compared by their free energies at that smearing. The PAW data and the cutoff, of 627 eV, are the defaults of the DFT code.", "The remaining notes are on the crystal's structure and ground state.", "Going by its formulas, the lowest mixture of competing phases holds more trivalent Eu than the crystal does. r²SCAN binds that ion too weakly, and so puts the crystal too low against that mixture.", "The magnetic order is undecided, since the lowest states are too close to rank with confidence.", "The gap depends on the order: in r²SCAN and on the same k-points, another state, with opposed spins and no net moment, has a gap that is 0.06 eV wider."]}, "run_times": {"this_property": ["r²SCAN single point (8 atoms, 147 k-points, spin-polarised): 7 s on 16 vCPUs (Intel Xeon).", "NumPy and SciPy, dipolar sum over the spin density: 3 s on 16 vCPUs (Intel Xeon).", "r²SCAN single point with force-theorem magnetic anisotropy, continued from the converged state (8 atoms, 147 k-points, 1,176-point k-mesh for the non-self-consistent bands, spin-polarised): 35 s on 16 vCPUs (Intel Xeon).", "r²SCAN+SOC single point, 2 runs (8 atoms, 1,176 k-points, non-collinear): 56 s to 1.8 min each on 16 vCPUs (Intel Xeon).", "Together these used 56 vCPU-minutes."]}}